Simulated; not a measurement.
{"formula": "Na3Ca2PaS6", "space_group": "C2/m", "property": "band gap", "method": {"name": "HSE06, without phonons or spin–orbit coupling, but for the values that name the coupling", "program": "dft", "known_error": "In our three tests on gaps that end in an empty f level, HSE06 without spin–orbit coupling lay 0 to 1.1 eV above the measured optical gap."}, "notes": ["HSE06's band edges were sought on its k-mesh, at points where the ground state's bands lie at or near their edges, and where its own levels pointed to a narrower gap. So a place that symmetry doesn't fix is usually taken from those bands, and is only rough.", "The change that spin–orbit coupling makes to the gap is from HSE06 made self-consistent with it.", "Coordinates of k are in the reciprocal axes of the conventional cell.", "The remaining notes are on the crystal's structure and ground state.", "Few compounds of Pa have been made, so a missing competing phase is likelier than usual."], "structure": {"cell": {"a": 6.976, "b": 12.081, "c": 6.987, "beta": 109.54}, "sites": [["Na", "2a", 0, 0, 0], ["Na", "4g", 0, 0.3309, 0], ["Ca", "4h", 0, 0.1666, 0.5], ["Pa", "2d", 0, 0.5, 0.5], ["S", "4i", 0.2618, 0, 0.7271], ["S", "8j", 0.2343, 0.3424, 0.7304]], "relaxed_in": "r²SCAN", "starting_structure": "a calculated one from the Alexandria database"}, "values": {"band_gap_eV": 3.46, "gap_type": "indirect", "valence_top_at": "near k = (0.35, 0.43, −0.27)", "conduction_bottom_at": "zone-boundary point k = (0, 1, 0.5)", "least_direct_gap_eV": 3.5, "least_direct_gap_at": "zone-boundary point k = (0, 1, 0.5)", "band_gap_with_spin_orbit_eV": 3.38, "gap_type_with_spin_orbit": "indirect, but nearly direct", "least_direct_gap_with_spin_orbit_eV": 3.4}, "ground_state": {"method": "r²SCAN", "program": "dft", "energy_above_hull_meV_per_atom": 0, "band_gap_eV": 2.4, "band_gap_with_spin_orbit_eV": 2.29, "magnetic_order": "none"}, "run_times": {"this_property": ["HSE06 single point with band energies, 2 runs (12 atoms): 44 s (18 k-points, bands at 2 k-points) and 1.8 min (36 k-points, bands at 5 k-points) on 16 vCPUs (Intel Xeon).", "HSE06+SOC single point with band energies (12 atoms, 18 k-points, bands at 2 k-points): 2.1 min on 16 vCPUs (AMD EPYC).", "Together these used 74 vCPU-minutes."]}}